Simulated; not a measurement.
{"formula": "Zn2MnBr8", "space_group": "C2/m", "property": "refractive index and optical absorption", "method": {"name": "r²SCAN+U+rVV10 by independent particles, moved to HSE06's gap, without excitons, local fields, phonons or spin–orbit coupling", "program": "dft", "known_error": "We have no test on magnets, and in our tests on 54 other crystals with direct gaps over 1.2 eV, it missed the refractive index measured below the gap by 3% on average."}, "notes": ["HSE06 can hold up moments and open a false gap in a compound that is really a metal, as many with one d electron or a mixed valence are.", "The onsets share the error of HSE06's gap. In our tests on 44 magnetic insulators of 3d metals, HSE06 missed the measured gap, mostly an edge of absorption, by 0.7 eV on average, and was usually too wide.", "Coordinates of k are in the reciprocal axes of the conventional cell.", "The remaining notes are on the crystal's structure and ground state.", "In our tests on five chlorides and bromides, the gap in r²SCAN with a U was up to 1.5 eV too narrow.", "r²SCAN+U+rVV10 can choose the wrong magnetic order, or give one to a crystal that really has none."], "caution": "Some of these results are doubtful; see the notes after them.", "structure": {"cell": {"a": 13.39, "b": 7.474, "c": 6.269, "beta": 91.84}, "sites": [["Zn", "4i", 0.1654, 0, 0.4291], ["Mn", "2a", 0, 0, 0], ["Br", "4i", 0.1659, 0, 0.814], ["Br", "4i", 0.3348, 0, 0.3518], ["Br", "8j", 0.0708, 0.2385, 0.2462]], "relaxed_in": "r²SCAN+U+rVV10 (U = 1.7 eV on Mn)", "starting_structure": "a calculated one from the Alexandria database"}, "values": {"refractive_index_at_long_wavelengths": 3.46, "electronic_permittivity": 12.1, "refractive_index_at_589_nm": 1.1, "refractive_index_at_589_nm_by_polarisation": {"at 35° from c": 0.68, "along b": 0.47, "at 34° from a": 2.15}, "birefringence_at_long_wavelengths": 0.907, "birefringence_at_589_nm": 1.682, "abbe_number": null, "onset_of_direct_absorption_at_1_per_μm_eV": 0.72, "onset_above_band_gap_eV": 0.18, "onset_of_direct_absorption_at_10_per_μm_eV": 0.88, "direct_absorption_at_589_nm_per_μm": 20, "efficiency_of_an_ideal_solar_cell_0.5_μm_thick_by_direct_absorption_percent": 15.0}, "ground_state": {"method": "r²SCAN+U+rVV10", "program": "dft", "energy_above_hull_meV_per_atom": 112, "magnetic_order": "ferromagnetic"}, "notes_on_the_results": {"notes": ["Every transition is moved up by 0.40 eV, which makes the least direct gap 0.71 eV, as in HSE06. The band gap in HSE06 is 0.54 eV, and without phonons nothing is absorbed between the two.", "The transition across r²SCAN+U+rVV10's least direct gap, at a point near k = (0.3, 0, 0.11), is weak: its Kane energy 2|p|²/m is 0.02 eV, as a mean over polarisations. No transition at that point up to 3.0 eV higher has a mean Kane energy of 1 eV.", "The polarisations' onsets lie close together: their spread, from where one reaches 1 per μm to where all do, is 0.07 eV.", "Up to 8 eV, the mean ε₂, smoothed by 0.1 eV, has peaks of 27 at 1.1 eV, 2.0 at 2.1 eV and 2.7 at 4.2 eV.", "Light of 589 nm lies above the direct gap, so the index there is the real part of a complex one, which we haven't tested and which can change fast with the wavelength. The mean index rises by 0.4372 from 656 to 486 nm, for an Abbe number of 0.2, which doesn't count, since the crystal absorbs at or near those wavelengths.", "The mean indices, the absorption, its onsets and the efficiency are from n and k averaged over the three principal polarisations, whose permittivities are the eigenvalues of the complex tensor. The electronic permittivity is the mean of those eigenvalues in the static limit, and so needn't be the mean index squared. At 589 nm the three polarisations have indices of 0.47, 0.68 and 2.15, and coefficients 4πk/λ of 12, 19 and 28 per μm. Where the polarisations differ much, a real film or powder can be far from their mean, depending on its grains' size and orientation. Strong transitions at lower photon energies push at least one polarisation's ε₁ near or below zero there. Local fields and those transitions' lifetimes would move and weaken that resonance, so the values at this wavelength are only rough.", "Sunlight (AM1.5G) offers 65.4 mA/cm² above the band gap of 0.54 eV, of which a film 500 nm thick on a mirror, with no reflection at its front, absorbs 59.4 by direct transitions. With only the radiative loss of a perfect absorber with that gap, a film's efficiency would be 15.0%. That is as uncertain as the absorption near the edge.", "The shift exceeds the gap that it corrects, so the strength of the absorption near the edge is uncertain. Where that absorption is strong, the index is uncertain too, even at long wavelengths. In a magnet one shift for all transitions is crude, and those within an ion's own shell, which colour many such crystals, are missing. Local fields would lower the index and the absorption most for light polarised perpendicular to its chains."]}, "run_times": {"this_property": ["HSE06 single point with band energies, 4 runs (11 atoms, 30 k-points, spin-polarised): from 29 s (bands at 8 k-points) to 52 s (bands at 15 k-points) on 16 vCPUs, summing to 2.6 min.", "PBEsol+U single point, 6 runs (11 atoms, 9 k-points, spin-polarised): 10 to 13 s each on 4 vCPUs (Intel Xeon), summing to 66 s.", "PBEsol+U search for the lowest filling of the orbitals (11 atoms, 9 k-points, spin-polarised, light settings): 9 s on 4 vCPUs (Intel Xeon).", "r²SCAN+U+rVV10 single point with independent-particle optics (11 atoms, 120 k-points, 60-point k-mesh for the optics, 110 bands, k·p interpolation between the k-points, spin-polarised): 40 s on 16 vCPUs (Intel Xeon).", "r²SCAN+U+rVV10 single point with independent-particle optics (11 atoms, 120 k-points, 1 k-point for the optics, 20 empty bands, spin-polarised): 30 s on 16 vCPUs (Intel Xeon).", "Together these used 65 vCPU-minutes."]}}